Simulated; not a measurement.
{"formula": "AgFe(SeO4)2", "space_group": "C2/m", "property": "Bader charges", "method": {"name": "r²SCAN+U (U = 2.5 eV on Fe), with Bader's analysis of the density", "program": "our DFT code", "known_error": "In our tests on over 100 crystals, our DFT code's and VASP's mean charges of an element differed by 0.01 e in the median, and by about 0.3 e at most, in perchlorates, where our DFT code's match a calculation with all the electrons."}, "notes": ["Sites are numbered by element in the order of the structure's list, and are given only where an element's atoms differ by 0.05 e or more.", "A Bader charge is not an oxidation state: in a salt it's usually smaller, and in an alloy it also counts how the atoms share the space.", "Our own script averages the atoms' charges, and gives any maximum of the density on a bond between two like atoms of a non-metal or metalloid to those atoms.", "The remaining notes are on the crystal's structure and ground state.", "In our tests on oxides, the gap in r²SCAN with a U missed measured ones by 0.5 eV on average, and was about as often too wide as too narrow.", "r²SCAN+U can choose the wrong magnetic order, or give one to a crystal that really has none."], "structure": {"cell": {"a": 8.275, "b": 5.476, "c": 7.268, "beta": 88.72}, "sites": [["Ag", "2a", 0, 0, 0], ["Fe", "2c", 0, 0, 0.5], ["Se", "4i", 0.3614, 0, 0.2785], ["O", "4i", 0.2358, 0, 0.4581], ["O", "4i", 0.28, 0, 0.0791], ["O", "8j", 0.0206, 0.2546, 0.7022]], "relaxed_in": "r²SCAN+U (U = 2.5 eV on Fe)", "starting_structure": "a calculated one, made by putting other elements into a structure from the Materials Project or the Crystallography Open Database and relaxing it with the learned potential PET-OMat"}, "values": {"mean_charges_e": {"Ag": 0.8, "Fe": 2.04, "Se": 2.98, "O": -1.1}, "charges_of_unlike_sites_e": {"O1": -1.12, "O2": -1.04, "O3": -1.13}, "mean_basin_volumes_Å3": {"Ag": 19.4, "Fe": 7.5, "Se": 8.4, "O": 14.9}}, "ground_state": {"method": "r²SCAN+U", "program": "our DFT code", "energy_above_hull_meV_per_atom": 0, "magnetic_order": "antiferromagnetic"}, "run_times": {"this_property": ["Our DFT code, r²SCAN+U single point with Bader charges (24 atoms, 128 k-points, spin-polarised): 34 s on 16 vCPUs (AMD EPYC)."]}}